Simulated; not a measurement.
{"formula": "Na3NdSc2Te6", "space_group": "C2/m", "property": "point defect", "of": {"defect": "Te vacancy", "site": ["Te", "8j", 0.2468, 0.1761, 0.2702]}, "method": {"name": "DD-RSH-CAM supercell at one k-point, with the atoms held where r²SCAN+rVV10 left them after a search in PBEsol, and corrected for its size", "program": "VASP 6.6.1, with our DFT code for the band gap and the permittivities, and pydefect 0.10.1 for the correction", "known_error": "Seven anion vacancies' levels were 0.2 eV from measured ones on average."}, "notes": ["Charges from +2 to 0 were calculated, in a supercell of 48 atoms whose images lie 11.7 Å apart. There, at one mean-value k-point, away from Γ, VASP relaxed seven defect structures with PBEsol, and then, with r²SCAN+rVV10, the best at each charge that the defect held. A relaxation stops, often at its first step in the second functional, once it is predicted to gain under 4 meV more in the first or 8 meV in the second, and that gain is counted. One that runs out of steps may have up to 50 meV left. The size correction (after Kumagai and Oba) uses a static permittivity of 10.4 to 19.8 by axis. Of two sites it is on the one that is lowest at a charge of +2, by 0.09 eV in PBEsol. Its other charges were started only there, and on another site its levels may differ.", "A shallow level's depth isn't the hybrid's own, since the model takes its mass and permittivity from the study in r²SCAN.", "The remaining notes are on the crystal's structure and ground state.", "Nd is calculated as trivalent, with its 4f electrons held in the core, so their moment and levels are left out. Its PAW file is pslibrary's, regenerated with an added f projector that was set by agreement with VASP.", "Without spin–orbit coupling, a narrow gap in r²SCAN+rVV10 of a compound of Sb, Te, Hg or Tl can be too wide as well as too narrow.", "With spin–orbit coupling a gap in r²SCAN+rVV10 is usually too narrow, so it needn't be nearer the real one than the gap without.", "The ground state's values with spin–orbit coupling are our DFT code's without it, plus the changes that VASP finds in r²SCAN, since our DFT code can't add it with our PAW files that hold 4f electrons in the core."], "caution": "Some of these results are doubtful; see the notes after them.", "structure": {"cell": {"a": 7.481, "b": 12.965, "c": 7.824, "beta": 108.7}, "sites": [["Na", "2a", 0, 0, 0], ["Na", "4g", 0, 0.3402, 0], ["Nd", "2d", 0, 0.5, 0.5], ["Sc", "4h", 0, 0.1679, 0.5], ["Te", "4i", 0.2237, 0, 0.7283], ["Te", "8j", 0.2468, 0.1761, 0.2702]], "relaxed_in": "r²SCAN+rVV10", "starting_structure": "a calculated one from the Alexandria database"}, "values": {"host_band_gap_eV": 1.82, "stable_charges": [2, 1, 0], "further_charges_may_be_stable": true, "transition_levels": [{"charges": "+2/+1", "above_valence_band_eV": 1.7, "below_conduction_band_eV": 0.12, "kind": "shallow donor"}, {"charges": "+1/0", "above_valence_band_eV": 1.79, "below_conduction_band_eV": 0.03, "kind": "shallow donor"}]}, "ground_state": {"method": "r²SCAN+rVV10", "program": "our DFT code", "energy_above_hull_meV_per_atom": 12, "magnetic_order_without_4f_moments": "none"}, "notes_on_the_results": {"notes": ["VASP then ran DD-RSH-CAM on two of the defect's structures and on the perfect cell, with the atoms held. Those are the states that were stable in r²SCAN or might become so, and the hybrid hasn't tested any other charge. The valence-band top is the perfect cell's highest level, moved by r²SCAN's step from its k-point to the true top, and the gap of 1.8 eV is DD-RSH-CAM's by our DFT code. These values leave out spin–orbit coupling, which narrows the ground state's gap by 0.28 eV. The 4f electrons of Nd are held in the core, so any band edge, level or trapping that they would bring is left out. DD-RSH-CAM's share of exact exchange falls from 100% at short range to 13% at long range, which is the inverse of the crystal's electronic permittivity, and is half way between at 0.4 Å.", "As the Fermi level rises through the gap, the defect's charge goes from +2 to +1, then 0. (+2/+1) is shallow: no deeper state of its electron was found, and a hydrogen-like model with a calculated band mass of 0.55 free-electron masses binds it by roughly 0.12 eV. (+1/0) is shallow: no deeper state of its electron was found, and a hydrogen-like model with a calculated band mass of 0.55 free-electron masses binds it by roughly 0.03 eV. No negative state was found to be stable in the gap.", "Counting from the valence-band top, the study from r²SCAN+rVV10's energies, in HSE06's gap of 1.5 eV, has (+2/+1) shallow, about 0.12 eV from the conduction-band bottom by a hydrogen-like model; (+1/0) shallow, about 0.03 eV from the conduction-band bottom by a hydrogen-like model.", "At a charge of +2, its 2 nearest Sc (at first 2.96 Å away) move about 0.4 Å outwards, its nearest Nd (at first 3.14 Å away) moves about 0.25 Å outwards, and its 3 nearest Na (at first 3.15 to 3.27 Å away) move about 0.2 Å outwards.", "In DD-RSH-CAM some of the charge is in a band at a charge of +1, so that state is left out.", "No run was made at a negative charge, since the search stops where PBEsol shows no level of the defect's own for more electrons, so such a state isn't ruled out.", "These further numbers aren't settled. A state at a charge of +1 isn't counted, since some of the charge is in a band. If it is counted, then by DD-RSH-CAM's own states, at +2 and +1, (+2/+1) lies 0.35 eV below the conduction-band bottom. The energy of so spread an electron depends on the cell. At its one k-point, the perfect crystal's lowest empty level lies 0.09 eV above the conduction-band bottom, and the electron gains up to 0.21 eV by exchange with itself.", "The remaining notes are on the crystal's structure and ground state.", "The ground state's band edges weren't searched for again with spin–orbit coupling, so its gap with that may be too wide."]}, "run_times": {"this_property": ["Our DFT code, r²SCAN DFPT permittivity and Born charges with their ground state, 2 runs (12 atoms): 5.5 min (45 k-points, 96-point k-mesh for the field's response in a reduced basis) and 23 min (180 k-points, 640-point k-mesh for the field's response in a reduced basis) on 16 vCPUs (Intel Xeon).", "Our DFT code, RPA@r²SCAN dielectric matrix at one q-point with its ground state (12 atoms, 3 k-points, 1,499 empty bands, 150 eV screening cutoff): 42 s on 16 vCPUs (Intel Xeon).", "Our DFT code, DD-RSH-CAM single point (12 atoms, 45 k-points): 4.0 min on 16 vCPUs (Intel Xeon).", "Our DFT code, DD-RSH-CAM's screened stand-in single point with band energies (12 atoms, 45 k-points, bands at 4 k-points): 5.1 min on 16 vCPUs (Intel Xeon).", "Our DFT code, r²SCAN single point, 2 runs (12 atoms): 13 s (3×3×3 k-mesh) and 31 s (108 k-points) on 4 vCPUs (Intel Xeon).", "Our DFT code, r²SCAN single point with band energies (12 atoms, 3×3×3 k-mesh, bands at 69 k-points): 12 s on 16 vCPUs (Intel Xeon).", "Our DFT code, r²SCAN single point with band energies, 3 runs (12 atoms): from 18 s (3×3×3 k-mesh, bands at 15 k-points) to 25 s (3×3×3 k-mesh, bands at 32 k-points) on 4 vCPUs (Intel Xeon), summing to 62 s.", "Our DFT code, HSE06 single point with band energies (12 atoms, 45 k-points, bands at 4 k-points): 3.9 min on 16 vCPUs (Intel Xeon).", "Our DFT code, r²SCAN DFPT Γ-point phonons, permittivity and Born charges with their ground state (12 atoms, 45 k-points, 96-point k-mesh for the field's response in a reduced basis): 13 min on 16 vCPUs (AMD EPYC).", "pydefect, finite-size charge corrections, 7 runs: 2 to 3 s each on 4 vCPUs, summing to 17 s.", "Its runs, timed or not, include those on the perfect crystal, and the semilocal search for the defect's structures."]}}